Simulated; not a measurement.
{"formula": "KB6", "space_group": "Pm-3m", "property": "relaxed structure and ground state", "method": {"name": "r²SCAN+D4", "program": "dft", "in_general": "The crystal is relaxed with density functional theory in a plane-wave PAW code, using r²SCAN+D4, with spin. That is r²SCAN, a meta-GGA functional, with the D4 correction for dispersion forces. DFT starts from a learned potential's guess (PET-MAD or PET-OMat) where that lies near the starting structure, and from the starting structure too where the guess goes far. A few collinear magnetic orders are tried wherever a moment survives, and the relaxation keeps the starting symmetry unless such an order lowers it. All this is at 0 K, for perfectly ordered crystals, without zero-point energy, spin–orbit coupling or a Hubbard U. D4 adds an attraction between pairs of atoms, whose strength goes by their elements, their numbers of neighbours and their estimated charges, and a term for triples. For many elements the pairs' strength can change abruptly with the number of neighbours, which put steps of up to 40 meV per atom in the energies of their measured crystals as we scaled the cells. Such steps turned up with Be, Na, Mg, K, Ca, Cr, Mn, Fe, Co, Ni, Rb, Sr, Tc, Ru, Pd, In, Sn, Cs, Ba, Eu, Re, Os, Tl and Pb, though seldom with some of them. Smaller ones, of up to about 7 meV per atom, also turned up with some of the other elements, most often Mo and W."}, "notes": ["The dispersion term of r²SCAN+D4 can change abruptly with an atom's number of neighbours. As we scaled measured crystals' cells, this put steps of up to 12 meV per atom in the energies of some with K. We didn't check this crystal or its elements' references for such a step. One could make its cell and energy wrong."], "values": {"volume_Å3_per_atom": 10.59, "density_g_per_cm3": 2.33, "formation_energy_eV_per_atom": -0.07, "band_gap_eV": 0.0, "magnetic_order": "none"}, "structure": {"cell": {"a": 4.2}, "sites": [["K", "1a", 0, 0, 0], ["B", "6f", 0.1989, 0.5, 0.5]], "relaxed_in": "r²SCAN+D4", "starting_structure": "a calculated one from the Materials Project", "before_relaxation": {"space_group": "Pm-3m", "cell": {"a": 4.212}, "sites": [["K", "1a", 0, 0, 0], ["B", "6f", 0.1989, 0.5, 0.5]]}}, "notes_on_the_results": {"notes": ["Relaxed KB₆: space group Pm-3m, 7 atoms in the primitive cell, 10.59 Å³ per atom, 2.33 g/cm³", "Neighbours: K has 24 B at 3.09 Å. B has 5 B (1 at 1.67 and 4 at 1.79 Å) and 4 K at 3.09 Å.", "Formation energy: −0.070 eV per atom, from bcc K (space group Im-3m) and α-rhombohedral B (space group R-3m).", "Magnetism: no moments survive from a start with parallel spins.", "Band gap (r²SCAN+D4): none, so it is a metal. The density of states at the Fermi level, averaged over about 0.1 eV, is 0.17 per eV per atom."]}, "run_times": {"this_calculation": ["r²SCAN+D4 single point, 4 runs (7 atoms): from 4 s (128 k-points, spin-polarised) to 7 s (1,372 k-points) on 4 vCPUs (AMD EPYC), summing to 20 s.", "r²SCAN+D4 relaxation (7 atoms, 500 k-points, 6 steps): 6 s on 4 vCPUs (AMD EPYC).", "r²SCAN+D4 single point with band energies (7 atoms, 686 k-points, bands at 118 k-points): 6 s on 4 vCPUs (AMD EPYC).", "Together these used 2.1 vCPU-minutes."]}}